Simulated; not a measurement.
{"formula": "GdNbO4", "space_group": "C2/c", "property": "vacancy", "of": {"defect": "Nb vacancy", "ends_as": "O on Nb's site beside a vacancy of O", "charge": 0}, "method": {"name": "r²SCAN supercell, relaxed in a fixed cell", "program": "dft", "known_error": "In 25 pure metals the vacancy's energy was 0.3 eV from the measured one on average and up to 1.1 eV off, and five vacancies other than O's in compounds with a gap were 0.2 to 1.1 eV too low; no alloy or metallic compound was checked, and of magnetic compounds only two oxides, whose O vacancies were 0.3 and 0.9 eV too high."}, "notes": ["It is in an antiferromagnetic supercell of 60 atoms that repeats every 10.0 Å.", "In the compound the chemical potential of Nb is at most its element's, and wherever it is lower, the vacancy costs less by as much.", "Only the neutral defect was calculated, though in a crystal with a gap a charged one may cost less.", "The remaining notes are on the crystal's structure and ground state.", "In a wide-gap oxide of Ti, V, Nb, Ta, Mo or W, the gap in r²SCAN is typically 0 to 15% below the measured edge of absorption, by our tests.", "r²SCAN can choose the wrong magnetic order, or give one to a crystal that really has none."], "caution": "Some of these results are doubtful; see the notes after them.", "structure": {"cell": {"a": 7.151, "b": 11.119, "c": 5.127, "beta": 131.61}, "sites": [["Gd", "4e", 0, 0.1286, 0.25], ["Nb", "4e", 0, 0.6071, 0.25], ["O", "8f", 0.1571, 0.2909, 0.6612], ["O", "8f", 0.2444, 0.4674, 0.1969]], "relaxed_in": "r²SCAN", "starting_structure": "a calculated one from the Materials Project"}, "values": {"formation_energy_with_its_atom_put_in_its_element_eV": 14.34, "the_same_with_no_atom_moved_eV": 18.55, "element_as": "bcc Nb (space group Im-3m)", "change_of_net_moment_muB": 1.0}, "ground_state": {"method": "r²SCAN", "program": "dft", "energy_above_hull_meV_per_atom": 0, "magnetic_order": "antiferromagnetic"}, "notes_on_the_results": {"notes": ["Relaxing moves the nearest atoms: 4 O by between 1.40 Å inwards and 0.34 Å outwards. One O atom moves into the empty site and leaves its own, so the defect is an antisite beside a vacancy of O. The distances that shorten by 0.4 Å or more, to under 3.6 Å, are 1 Nb–O from 2.48 to 2.03 Å, 1 O–O from 2.93 to 1.21 Å, 1 Gd–O from 5.09 to 3.60 Å, 1 O–O from 2.66 to 2.26 Å, 1 O–O from 3.08 to 2.37 Å and 1 O–O from 4.33 to 2.93 Å.", "The crystal's gap in r²SCAN is 4.14 eV, and the vacancy leaves 3.0 empty states in it, about 1.8 eV above the valence band. Its filled levels lie up to about 0.3 eV above the valence band.", "Many real oxides, nitrides and halides trap a hole on one or two anions beside a cation's vacancy, and a functional without exact exchange tends to spread it. So such a vacancy's empty levels may lie much deeper in the gap, and nothing here shows that it is a shallow acceptor.", "A learned potential (PET-OMat) gave DFT its first guess. It also pushed the atoms around this vacancy to look for other minima, and the lowest that it reached in that way led DFT to the form that counts. Such a search can miss a still lower one. Six further starting structures for DFT had a new bond or two between the vacancy's anions. Those gave no clearly lower form. Also relaxed: the same site from a starting structure with bonded anions, 0.06 eV higher (its largest move is O's 1.16 Å, its shortest new contact is O–O at 1.38 Å and its highest filled level lies about 1.8 eV above the valence band); the same site from a starting structure with bonded anions, 0.43 eV higher (its largest move is O's 0.93 Å, its shortest new contact is O–O at 1.20 Å and its highest filled level lies about 0.6 eV above the valence band); the same site from a starting structure with bonded anions, 0.76 eV higher (its largest move is O's 1.12 Å, its shortest new contact is O–O at 1.31 Å and its highest filled level lies about 0.6 eV above the valence band); the same site from a starting structure with bonded anions, 1.18 eV higher; the same site from a starting structure with bonded anions, 1.33 eV higher; the same site from a starting structure with bonded anions, 1.98 eV higher; the same site from the undistorted crystal, 3.07 eV higher."]}, "run_times": {"this_property": ["The learned potential PET-OMat, relaxations of a supercell with a vacancy (59 atoms, 1 defect position): 51 s on 16 vCPUs (Intel Xeon).", "r²SCAN relaxation in a fixed cell, 9 runs (2×2×2 k-mesh, spin-polarised): from 41 s (60 atoms, 6 steps) to 2.0 min (59 atoms, 11 steps) on 16 vCPUs (AMD EPYC), summing to 13 min.", "r²SCAN single point, 2 runs (12 atoms, spin-polarised): 12 s (40 k-points) and 25 s (120 k-points) on 4 vCPUs (AMD EPYC).", "r²SCAN single point, 7 runs (59 atoms, spin-polarised): from 28 s (2×2×2 k-mesh) to 68 s (24 k-points) on 16 vCPUs (AMD EPYC), summing to 5.2 min.", "Together these used 5.0 vCPU-hours.", "Its runs, timed or not, include those on the perfect crystal, but not any shared ones behind its element's energy."]}}